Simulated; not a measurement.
{"formula": "Mg2Fe3Sb", "space_group": "R-3m", "property": "magnetocrystalline anisotropy and orbital moments", "method": {"name": "r²SCAN with spin–orbit coupling, in the projected form, by second variation, summed by tetrahedra, without the spins' canting", "program": "dft", "known_error": "On 20 ferromagnetic metals in our tests, given their measured structures and orders, it had the measured easy direction for 16 and the anisotropy constant within a factor of two for 10, but another order can reverse its sign. r²SCAN has no unique form for spins that can tilt. On 60 random magnets with small cells, in the DFT code but with smearing, older PAW data and coarser k-meshes, the spin–orbit part in its multicollinear form, which we trust less, differed from the projected form's by a median of 21%, and had the other sign for 6."}, "notes": ["The anisotropy is for 0 K, and includes the dipolar energy. We haven't tested the orbital moments against measurements.", "The remaining notes are on the crystal's structure and ground state.", "r²SCAN puts the magnetic metals Cr, Fe and Co too low in energy beside many of their compounds, so one that has been made can seem unstable, most of all where that element is among its competing phases.", "r²SCAN can give a metal moments that are too large, or that the real one lacks, and can choose the wrong order."], "values": {"anisotropy_constant_MJ_per_m3": -2.06, "anisotropy_energy_meV_per_magnetic_atom": -0.42, "easy_plane_at_right_angles_to": "c", "direction_is_clear_of_the_k_point_error": true, "orbital_moments_μB": {"spins along c": {"Fe": 0.057}, "spins along a": {"Fe": 0.079}}}, "structure": {"cell": {"a": 5.152, "c": 12.735}, "sites": [["Mg", "6c", 0, 0, 0.3793], ["Fe", "9d", 0.5, 0, 0.5], ["Sb", "3a", 0, 0, 0]], "relaxed_in": "r²SCAN", "starting_structure": "a guess, made by putting other elements into a structure that a learned potential had relaxed, and scaling its cell"}, "ground_state": {"method": "r²SCAN", "program": "dft", "energy_above_hull_meV_per_atom": 284, "magnetic_order": "antiferromagnetic"}, "notes_on_the_results": {"notes": ["In the calculated order, spins are parallel out to 4.46 Å, and opposed in all of the Fe–Fe pairs at 4.50 Å and in none at 5.15 Å. The real crystal's pattern can be another.", "Spin–orbit coupling is added to the collinear state by second variation. In r²SCAN the spin moments within atomic spheres are Mg ±0.03, Fe ±2.70 μB.", "The spins lie in the plane at right angles to c. Along c they cost 0.42 meV per magnetic atom more, so K = −2.06 MJ/m³, to within about 0.07 from the k-points and how they are summed.", "In meV per magnetic atom, the energy along a less that along c is made of −0.272 from spin–orbit coupling in second variation with smearing, −0.026 from removing the smearing and −0.120 from the dipolar fields between the atoms (without a sample's shape). Half the change in each element's spin–orbit energy is Mg −0.005, Fe −0.250, Sb −0.018. That splits what two elements cause together equally between them, and would add up to the first part if second order were exact.", "Orbital moments are means over a site's atoms, projected on orthogonalised (Löwdin) atomic orbitals, in second variation, and positive where parallel to the atom's spin.", "The dipolar part is summed over the spin density of the run without spin–orbit coupling. It leaves out each atom's field on itself, taking an atom to be all the points that lie nearest to it.", "In its projected form, r²SCAN sees the spin density only along the direction that is being tested, so a tilt of the spins away from that direction has no exchange field. Symmetry lets the spins cant when they lie along some of these directions. The projected form leaves out the energy of that canting, which can exceed the whole anisotropy, and reverse its sign.", "The finest k-mesh has 1,568 points. The directions' energies are summed on it by tetrahedra, which have no smearing but converge more slowly with the k-mesh. The density, the spin and orbital moments and the elements' shares have a Gaussian smearing of 0.1 eV. The PAW data and the cutoff, of 561 eV, are the defaults of the DFT code."]}, "run_times": {"this_property": ["r²SCAN single point (12 atoms, 196 k-points, spin-polarised): 24 s on 4 vCPUs (Intel Xeon).", "NumPy and SciPy, dipolar sum over the spin density: 7 s on 4 vCPUs (Intel Xeon).", "r²SCAN single point with force-theorem magnetic anisotropy, continued from the converged state (12 atoms, 196 k-points, 1,568-point k-mesh for the non-self-consistent bands, spin-polarised): 4.8 min on 4 vCPUs (Intel Xeon).", "Together these used 21 vCPU-minutes."]}}